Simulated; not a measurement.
{"formula": "LiSi2N3", "space_group": "Cmc2_1", "property": "Seebeck coefficient against doping and temperature", "of": {"carriers": "electrons"}, "method": {"name": "Boltzmann equation at a constant relaxation time, on HSE06's bands with spin–orbit coupling, as our own script fitted them to its levels and r²SCAN's", "program": "The DFT code and BoltzTraP2 26.3.1", "known_error": "In our only tests with gaps over 1 eV in r²SCAN, on three oxides and TiCoSb, whose gaps reach 2.2 eV, it fell short of all 14 measured coefficients, typically by a third."}, "notes": ["BoltzTraP2 interpolated the bands from 382 k-points that symmetry leaves distinct, and misses further points near the edges by about 1 meV.", "Each mass is that of one parabolic band with as many electrons and the same conductivity or Seebeck coefficient.", "The values without an axis are for grains of all orientations side by side.", "While one sign of carrier conducts, the coefficient depends on how the relaxation time changes with energy, and not on its length. The second set of values has scattering in proportion to the density of states, which in doped crystals missed measurements by more, nearly always falling short, and sometimes had the wrong sign.", "Doping only moves the Fermi level in the static crystal's bands, which is crude at 10²¹ per cm³. Phonon drag and polarons are left out, and whether the crystal can be so doped or so heated isn't calculated.", "The remaining notes are on the crystal's structure and ground state.", "The gap in r²SCAN is typically 20 to 30% too narrow, by our tests."], "caution": "Some of these results are doubtful; see the notes after them.", "structure": {"cell": {"a": 9.206, "b": 5.286, "c": 4.778}, "sites": [["Li", "4a", 0, 0.159, 0], ["Si", "8b", 0.1658, 0.3366, 0.4875], ["N", "4a", 0, 0.2255, 0.5666], ["N", "8b", 0.1981, 0.3606, 0.126]], "relaxed_in": "r²SCAN", "starting_structure": "a calculated one from the Materials Project"}, "values": {"net_doping_per_cm3": [1e+18, 1e+19, 1e+20, 1e+21], "seebeck_coefficient_microvolt_per_K": {"300 K": [-492, -297, -147, -100], "600 K": [-671, -475, -296, -158], "900 K": [-764, -566, -373, -198]}, "seebeck_coefficient_with_scattering_by_density_of_states_microvolt_per_K": {"300 K": [-434, -240, -66, -21], "600 K": [-534, -337, -151, -47], "900 K": [-616, -419, -228, -86]}, "seebeck_coefficient_by_axis_microvolt_per_K": {"a": {"300 K": [-508, -312, -152, -97], "600 K": [-676, -479, -297, -161], "900 K": [-773, -576, -382, -211]}, "b": {"300 K": [-494, -299, -151, -105], "600 K": [-680, -484, -305, -165], "900 K": [-773, -576, -382, -206]}, "c": {"300 K": [-487, -293, -144, -100], "600 K": [-665, -469, -291, -153], "900 K": [-756, -558, -365, -191]}}, "conductivity_over_relaxation_time_1e18_per_ohm_m_s": {"300 K": [0.038, 0.38, 3.7, 31], "600 K": [0.034, 0.34, 3.3, 29], "900 K": [0.03, 0.3, 3.0, 28]}, "conductivity_over_relaxation_time_by_axis_1e18_per_ohm_m_s": {"a": {"300 K": [0.017, 0.17, 1.9, 15], "600 K": [0.017, 0.17, 1.6, 15], "900 K": [0.015, 0.15, 1.5, 14]}, "b": {"300 K": [0.027, 0.27, 2.7, 24], "600 K": [0.025, 0.25, 2.5, 23], "900 K": [0.023, 0.23, 2.3, 22]}, "c": {"300 K": [0.07, 0.7, 6.5, 54], "600 K": [0.06, 0.59, 5.7, 51], "900 K": [0.051, 0.51, 5.0, 46]}}, "fermi_level_above_the_conduction_band_bottom_eV": {"300 K": [-0.08, -0.02, 0.07, 0.2], "600 K": [-0.24, -0.12, 0.01, 0.17], "900 K": [-0.44, -0.26, -0.07, 0.14]}, "conductivity_mass_in_electron_masses": {"300 K": [0.74, 0.74, 0.76, 0.92], "600 K": [0.83, 0.84, 0.86, 0.96], "900 K": [0.94, 0.94, 0.95, 1.0]}, "seebeck_mass_in_electron_masses": {"300 K": [0.98, 1.0, 1.3, 3.6], "600 K": [2.0, 2.0, 2.3, 3.3], "900 K": [2.7, 2.7, 2.8, 3.2]}, "highest_power_factor_over_relaxation_time_1e10_W_per_m_K2_s": {"300 K": 31, "600 K": 73, "900 K": 110}, "doping_at_that_power_factor_per_cm3": {"300 K": 1e+21, "600 K": 1e+21, "900 K": 1e+21}, "seebeck_coefficient_at_that_power_factor_microvolt_per_K": {"300 K": -100, "600 K": -158, "900 K": -198}, "gap_of_these_bands_eV": 6.5}, "ground_state": {"method": "r²SCAN", "program": "dft", "energy_above_hull_meV_per_atom": 0, "magnetic_order": "none"}, "notes_on_the_results": {"notes": ["The bands are r²SCAN's, corrected by a fit to HSE06's own levels at 64 k-points. Near the edges the fit misses a point that is left out of it by about 1 meV, on average.", "The bands have a gap of 6.50 eV, against a gap of 5.75 eV in r²SCAN with spin–orbit coupling.", "Within 0.3 eV of their bottom, the conduction bands have minima at Γ (one valley), at a point near k = (0.98, 0.33, 0.27) (4 valleys, 0.15 eV higher) and at Γ (one valley, 0.19 eV higher). Here k is in the reciprocal axes of the conventional cell. Valleys with a barrier of under 15 meV between them count as one.", "The highest power factor is sought among the dopings of 10¹⁷ to 10²¹ per cm³ that give the coefficient the carriers' own sign, and leave the Fermi level within 0.5 eV of the gap. At 300, 600 and 900 K it is still rising at one of those limits."]}, "run_times": {"this_property": ["r²SCAN+SOC single point with band energies, 4 runs (12 atoms, 96 k-points): from 8 s (bands at 16 k-points) to 34 s (bands at 228 k-points) on 16 vCPUs (AMD EPYC), summing to 75 s.", "Gaussian-process model of a hybrid's correction to the bands, 3 runs: 2 to 3 s each on 4 vCPUs (AMD EPYC), summing to 8 s.", "HSE06+SOC single point with band energies, 2 runs (12 atoms, 48 k-points, light settings): 50 s (bands at 28 k-points) and 60 s (bands at 20 k-points) on 16 vCPUs (AMD EPYC).", "BoltzTraP2, band interpolation and Boltzmann transport (12 atoms, 16 bands, 382 irreducible k-points): 10 s on 4 vCPUs (AMD EPYC).", "BoltzTraP2, band interpolation and search for valleys (12 atoms, 16 bands, 382 irreducible k-points): 5 s on 4 vCPUs (AMD EPYC).", "Together these used 51 vCPU-minutes."]}}